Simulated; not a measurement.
{"formula": "BaHfN2", "space_group": "P4/nmm", "property": "point defect", "of": {"defect": "S on N's site", "site": ["N", "2c", 0.25, 0.25, 0.679]}, "method": {"name": "HSE06 supercell at one k-point, with the atoms held where r²SCAN left them after a search in PBEsol, and corrected for its size", "program": "VASP 6.6.1, with our DFT code for the band gap and the permittivities, and pydefect 0.10.1 for the correction", "known_error": "Twenty donors' levels were 0.13 eV from measured ones on average, but the eight deeper than 0.1 eV were 0.3 off and the worst 1.2."}, "notes": ["Only the nearest neighbours are listed, so longer bonds may be left out.", "A shallow level's depth isn't the hybrid's own, since the model takes its mass and permittivity from the study in r²SCAN.", "The remaining notes are on the crystal's structure and ground state.", "The gap in r²SCAN is typically 20 to 30% too narrow, by our tests."], "caution": "Some of these results are doubtful; see the notes after them.", "structure": {"origin_choice": 2, "cell": {"a": 4.132, "c": 8.394}, "sites": [["Ba", "2c", 0.25, 0.25, 0.3486], ["Hf", "2c", 0.25, 0.25, 0.9145], ["N", "2a", 0.75, 0.25, 0], ["N", "2c", 0.25, 0.25, 0.679]], "relaxed_in": "r²SCAN", "starting_structure": "a calculated one from the Materials Project"}, "values": {"host_band_gap_eV": 2.29, "stable_charges": [1, 0], "transition_levels": [{"charges": "+1/0", "above_valence_band_eV": 2.29, "below_conduction_band_eV": 0.0, "kind": "shallow donor"}]}, "ground_state": {"method": "r²SCAN", "program": "our DFT code", "energy_above_hull_meV_per_atom": 0, "magnetic_order": "none"}, "notes_on_the_results": {"notes": ["Charges from +1 to −1 were calculated, in a supercell of 64 atoms whose images lie 11.7 Å apart. There, at one mean-value k-point, away from Γ, VASP relaxed eight defect structures with PBEsol, and then, with r²SCAN, the best at each charge that the defect held. A relaxation stops, often at its first step in the second functional, once it is predicted to gain under 4 meV more in the first or 8 meV in the second, and that gain is counted. One that runs out of steps may have up to 50 meV left. The size correction (after Kumagai and Oba) uses a static permittivity of 20 to 31 by axis. Of two sites it is on the one that is lowest at a charge of +1, by 2.77 eV in PBEsol. Its other charges were started only there, and on another site its levels may differ.", "VASP then ran HSE06 on two of the defect's structures and on the perfect cell, with the atoms held. Those are the states that were stable in r²SCAN or might become so, and the hybrid hasn't tested any other charge. The valence-band top is the perfect cell's highest level, moved by r²SCAN's step from its k-point to the true top, and the gap of 2.3 eV is HSE06's by our DFT code. These values leave out spin–orbit coupling, which narrows the ground state's gap by 0.07 eV.", "As the Fermi level rises through the gap, the defect's charge goes from +1 to 0. (+1/0) is shallow: no deeper state of its electron was found, and a hydrogen-like model with a calculated band mass of 0.33 free-electron masses binds it by under 0.01 eV. No negative state was found to be stable in the gap.", "Counting from the valence-band top, the study from r²SCAN's energies, in the same gap, has (+1/0) shallow, under 0.01 eV from the conduction-band bottom by a hydrogen-like model.", "At a charge of +1, it has 1 Hf at 2.39 Å and 5 Ba at 2.93 to 3.10 Å, where N had 1 Hf at 1.98 Å and 5 Ba at 2.77 to 2.93 Å.", "In HSE06 some of the charge is in a band at a charge of 0, so that state is left out.", "At a charge of −1 the extra electrons spread widely from each of the search's usual starting structures that settled in PBEsol, whose conduction band lies too low. So three distorted starting structures were relaxed again at a k-point where that band lies 0.69 eV higher. None gave a settled structure with those electrons localised in the gap. A DX centre isn't ruled out.", "These further numbers aren't settled. A state at a charge of 0 isn't counted, since some of the charge is in a band. If it is counted, then by HSE06's own states, at +1 and 0, (+1/0) lies 0.20 eV inside the conduction band. The energy of so spread an electron depends on the cell. At its one k-point, the perfect crystal's lowest empty level lies 0.51 eV above the conduction-band bottom, and the electron gains up to 0.11 eV by exchange with itself."]}, "run_times": {"this_property": ["Our DFT code, r²SCAN single point (8 atoms, 64 k-points): 10 s on 4 vCPUs (Intel Xeon Platinum 8488C).", "Our DFT code, HSE06 single point with band energies (8 atoms, 64 k-points, bands at 1 k-point): 25 s on 16 vCPUs (AMD EPYC).", "Our DFT code, r²SCAN single point with band energies (8 atoms, 128 k-points, bands at 4 k-points): 8 s on 4 vCPUs (AMD EPYC).", "Our DFT code, r²SCAN DFPT Γ-point phonons, permittivity and Born charges with their ground state (8 atoms, 100 k-points, further k-points of its own for the field's response): 25 s on 16 vCPUs (AMD EPYC).", "pydefect, finite-size charge corrections, 8 runs: 2 to 3 s each on 4 vCPUs (Intel Xeon), summing to 17 s.", "Its runs, timed or not, include those on the perfect crystal, and the semilocal search for the defect's structures."]}}